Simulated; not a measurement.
{"formula": "Pb2ZrTiO6", "space_group": "P4mm", "property": "point defect", "of": {"defect": "O vacancy", "site": ["O", "4d", 0.2584, 0.2584, 0.3537]}, "method": {"name": "HSE06 supercell at one k-point, with the atoms held where r²SCAN left them after a search in PBEsol, and corrected for its size", "program": "VASP 6.6.1, with our DFT code for the band gap and the permittivities, and pydefect 0.10.1 for the correction", "known_error": "Seven anion vacancies' levels were 0.5 eV from measured ones on average."}, "notes": ["The remaining notes are on the crystal's structure and ground state.", "The gap in r²SCAN is typically 20 to 30% too narrow, by our tests.", "With spin–orbit coupling a gap in r²SCAN is usually too narrow, so it needn't be nearer the real one than the gap without."], "caution": "Some of these results are doubtful; see the notes after them.", "structure": {"cell": {"a": 5.646, "c": 4.324}, "sites": [["Pb", "2c", 0.5, 0, 0], ["Zr", "1a", 0, 0, 0.4384], ["Ti", "1b", 0.5, 0.5, 0.4486], ["O", "1a", 0, 0, 0.8948], ["O", "1b", 0.5, 0.5, 0.8516], ["O", "4d", 0.2584, 0.2584, 0.3537]], "relaxed_in": "r²SCAN", "starting_structure": "a calculated one from the Materials Project"}, "values": {"host_band_gap_eV": 3.47, "stable_charges": [2, 1, 0], "further_charges_may_be_stable": true, "transition_levels": [{"charges": "+2/+1", "above_valence_band_eV": 3.03, "below_conduction_band_eV": 0.44}, {"charges": "+1/0", "above_valence_band_eV": 3.16, "below_conduction_band_eV": 0.32}]}, "ground_state": {"method": "r²SCAN", "program": "our DFT code", "energy_above_hull_meV_per_atom": 21, "magnetic_order": "none"}, "notes_on_the_results": {"notes": ["Charges from +2 to 0 were calculated, in a supercell of 80 atoms whose images lie 11.3 Å apart. There, at one mean-value k-point, away from Γ, VASP relaxed ten defect structures with PBEsol, and then, with r²SCAN, the best at each charge that the defect held. A relaxation stops, often at its first step in the second functional, once it is predicted to gain under 4 meV more in the first or 8 meV in the second, and that gain is counted. One that runs out of steps may have up to 50 meV left. The size correction (after Kumagai and Oba) uses a static permittivity of 20 to 161 by axis. Of three sites it is on the one that is lowest at a charge of +2, by 0.01 and 1.06 eV in PBEsol. Its other charges were started only there, and on another site its levels may differ.", "VASP then ran HSE06 on three of the defect's structures and on the perfect cell, with the atoms held. Those are the states that were stable in r²SCAN or might become so, and the hybrid hasn't tested any other charge. The valence-band top is the perfect cell's highest level, moved by r²SCAN's step from its k-point to the true top, and the gap of 3.5 eV is HSE06's by our DFT code. These values leave out spin–orbit coupling, which narrows the ground state's gap by 0.18 eV.", "As the Fermi level rises through the gap, the defect's charge goes from +2 to +1, then 0. (+2/+1) lies 3.03 eV above the valence-band top and 0.44 eV below the conduction-band bottom. (+1/0) lies 3.16 eV above the valence-band top and 0.32 eV below the conduction-band bottom. No negative state was found to be stable in the gap.", "Counting from the valence-band top, the study from r²SCAN's energies, in the same gap, has (+2/+1) at 2.92 eV; (+1/0) unsettled at 3.19 eV. That study's energy at a charge of +1 isn't plain r²SCAN's, whose self-interaction tends to spread a carrier. The trapped electron's energy is taken from its orbital, as calculated in the same structure without that carrier.", "At a charge of +2, one O atom nearby moves 2.8 Å, into the empty site (so that the vacancy is then on that atom's site), and then has 1 Ti at 1.91 Å and 1 Zr at 2.08 Å. At a charge of +1, with one unpaired electron and 76% of the atoms' spin on one Ti, one O atom nearby moves 2.8 Å, into the empty site (so that the vacancy is then on that atom's site), and then has 1 Ti at 1.92 Å and 1 Zr at 2.07 Å. At a charge of 0, its nearest Ti (at first 1.97 Å away) moves about 0.1 Å outwards, and its nearest Zr (at first 2.10 Å away) moves about 0.1 Å outwards.", "At a charge of +2, HSE06 leaves a force of 0.7 eV/Å, net of any in the perfect cell, on an atom, so that state might gain up to some tenths of an eV by relaxing. With self-interaction taken out, the study in r²SCAN traps an electron 0.55 eV from the conduction-band bottom, at a charge of +1. Methods can differ by half an eV or more on such a carrier, even on one structure.", "No run was made at a negative charge, since the search stops where PBEsol shows no level of the defect's own for more electrons, so such a state isn't ruled out.", "At a charge of +2 and +1 the vacancy has moved from the site that is named to a neighbouring one, which may be of another kind. Only the nearest neighbours are listed, so longer bonds may be left out.", "The charge +1 is stable by only 0.07 eV, which is within this method's error, so it may not be stable at all. In such a compound of Pb and Ti, HSE06's gap may be too wide as well as too narrow, and the levels' depths err with it."]}, "run_times": {"this_property": ["Our DFT code, r²SCAN single point (10 atoms, 72 k-points): 4 s on 4 vCPUs (AMD EPYC 9R45).", "Our DFT code, HSE06 single point with band energies (10 atoms, 64 k-points, bands at 2 k-points): 24 s on 16 vCPUs (Intel Xeon 6975P-C).", "Our DFT code, r²SCAN single point with band energies (10 atoms, 175 k-points, bands at 4 k-points): 6 s on 4 vCPUs (AMD EPYC).", "Our DFT code, r²SCAN DFPT Γ-point phonons, permittivity and Born charges with their ground state (10 atoms, 72 k-points, further k-points of its own for the field's response): 61 s on 4 vCPUs (Intel Xeon 6975P-C).", "Our DFT code, r²SCAN DFPT Γ-point phonons with their ground state (10 atoms, 250 k-points): 62 s on 4 vCPUs (Intel Xeon 6975P-C).", "pydefect, finite-size charge corrections, 16 runs: 2 to 5 s each on 4 vCPUs (Intel Xeon), summing to 38 s.", "Its runs, timed or not, include those on the perfect crystal, and the semilocal search for the defect's structures."]}}